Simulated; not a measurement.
{"series": "On surfaces of Al₂O₃ that end in a halide, a metal atom takes 1 CH₃ in exchange for the surface's halide", "what_changes": "the face or the site", "about": "These values are gathered from the members' own records, and the series may have further members that aren't given here. A pair of members is compared in the methods that have both. The methods disagree on it if two put it in opposite orders, each by more than any stated margin, and it's otherwise too close to tell if one is within that margin. Signs are counted likewise. A percentage is null where the mean size is within the margin. Agreement between methods doesn't show that they're right.", "quantities": [{"quantity": "the energy to take up the last ligand from its acid, in eV", "methods_and_checks": ["A model of a step in thermal atomic layer etching. Materials and reagents are varied systematically, so this pair needn't be a known or workable etch. Each value is the energy of its equation's right side less the left, so a large positive one is a very unfavourable step. What isn't in square brackets is a gas. Each gas is the one written molecule, though some would condense or form dimers, as those of Al and Ga do strongly. Plane-wave PAW DFT, with no zero-point terms. Learned potentials proposed the structures, r²SCAN+rVV10 converged them, and any other method is a single point on those. RPBE has no dispersion term, so can put a state that dispersion binds, as it does a large adsorbed molecule, far too high. This sort missed our check against the temperatures at which chlorosilanes and TiCl₄ begin to etch fluoride powders, which tests only an order. Over 17 cases, the energy of an atom's whole removal from one flat face in r²SCAN+rVV10 put 28 of 38 like pairs (74%) in the measured order, where the mark was 75% and chance gives 50%. Those cases rest on seven slabs, and no other ligand or sort of surface was tested. With two or more ligands on the atom, one search alone can miss a far lower form. "], "members": [{"member": "amorphous Al₂O₃ with 7.2 F per nm²", "note": "[surface] + CH₄ → [Al with 1 CH₃] + HF. With 1 CH₃, the Al atom has moved 2.9 Å from its site. The whole face can rebuild to a lower form. Its own record lists a doubt.", "r²SCAN+rVV10": 1.82, "HSE06-D3(BJ)": 1.71, "rev-vdW-DF2": 1.55, "RPBE": 1.37, "ωB97M-V": 1.63}, {"member": "fluorinated α-Al₂O₃(0001), with 10.2 F per nm²", "note": "[surface] + CH₄ → [Al with 1 CH₃] + HF. It starts from a rebuilt surface, 0.97 eV below the prepared one in r²SCAN+rVV10, in which the Al atom has moved 5.5 Å and has 3 F and 3 O as neighbours. With 1 CH₃, 1 of the surface's own F has gone to a new site, and that state's energy includes this, on which the methods can differ much. By a learned potential, the surface with 1 CH₃ on its Al atom and 1 F fewer is metastable by about 0.3 eV. Its own record lists a doubt.", "r²SCAN+rVV10": 2.25, "HSE06-D3(BJ)": 1.96, "rev-vdW-DF2": 2.0, "RPBE": 1.78, "ωB97M-V": 2.16}, {"member": "fluorinated α-Al₂O₃(0001), with 15.3 F per nm²", "note": "[surface] + CH₄ → [Al with 1 CH₃] + HF. Its own record lists a doubt.", "r²SCAN+rVV10": 3.02, "HSE06-D3(BJ)": 2.79, "rev-vdW-DF2": 2.86, "RPBE": 3.03, "ωB97M-V": 2.91}], "agreement": {"margin": 0.03, "all methods but RPBE": {"on_each_member's_sign": {"agree": 3, "disagree": 0}, "on_each_pair's_order": {"agree": 3, "disagree": 0}}, "all methods": {"on_each_member's_sign": {"agree": 3, "disagree": 0}, "on_each_pair's_order": {"agree": 3, "disagree": 0}}, "HSE06-D3(BJ) against r²SCAN+rVV10": {"on_each_member's_sign": {"agree": 3, "disagree": 0}, "on_each_pair's_order": {"agree": 3, "disagree": 0}, "mean_difference": -0.21, "mean_absolute_difference_as_percent_of_the_mean_size": 8.9, "mean_absolute_difference_in_changes_between_members_as_percent_of_their_mean_size": 15.0}, "rev-vdW-DF2 against r²SCAN+rVV10": {"on_each_member's_sign": {"agree": 3, "disagree": 0}, "on_each_pair's_order": {"agree": 3, "disagree": 0}, "mean_difference": -0.227, "mean_absolute_difference_as_percent_of_the_mean_size": 9.6, "mean_absolute_difference_in_changes_between_members_as_percent_of_their_mean_size": 9.2}, "ωB97M-V against r²SCAN+rVV10": {"on_each_member's_sign": {"agree": 3, "disagree": 0}, "on_each_pair's_order": {"agree": 3, "disagree": 0}, "mean_difference": -0.13, "mean_absolute_difference_as_percent_of_the_mean_size": 5.5, "mean_absolute_difference_in_changes_between_members_as_percent_of_their_mean_size": 8.3}, "RPBE against r²SCAN+rVV10": {"on_each_member's_sign": {"agree": 3, "disagree": 0}, "on_each_pair's_order": {"agree": 3, "disagree": 0}, "mean_difference": -0.303, "mean_absolute_difference_as_percent_of_the_mean_size": 13.1, "mean_absolute_difference_in_changes_between_members_as_percent_of_their_mean_size": 40.0}}}, {"quantity": "the energy for the atom to leave with its ligands, in eV", "methods_and_checks": ["A model of a step in thermal atomic layer etching. Materials and reagents are varied systematically, so this pair needn't be a known or workable etch. Each value is the energy of its equation's right side less the left, so a large positive one is a very unfavourable step. What isn't in square brackets is a gas. Each gas is the one written molecule, though some would condense or form dimers, as those of Al and Ga do strongly. Plane-wave PAW DFT, with no zero-point terms. Learned potentials proposed the structures, r²SCAN+rVV10 converged them, and any other method is a single point on those. RPBE has no dispersion term, so can put a state that dispersion binds, as it does a large adsorbed molecule, far too high. This sort missed our check against the temperatures at which chlorosilanes and TiCl₄ begin to etch fluoride powders, which tests only an order. Over 17 cases, the energy of an atom's whole removal from one flat face in r²SCAN+rVV10 put 28 of 38 like pairs (74%) in the measured order, where the mark was 75% and chance gives 50%. Those cases rest on seven slabs, and no other ligand or sort of surface was tested. With two or more ligands on the atom, one search alone can miss a far lower form. "], "members": [{"member": "amorphous Al₂O₃ with 7.2 F per nm²", "note": "[Al with 1 CH₃] → [vacancy] + AlF₂(CH₃). With 1 CH₃, the Al atom has moved 2.9 Å from its site. The whole face can rebuild to a lower form. Its own record lists a doubt.", "r²SCAN+rVV10": 3.27, "HSE06-D3(BJ)": 3.14, "rev-vdW-DF2": 2.88, "RPBE": 2.01, "ωB97M-V": 3.22}, {"member": "fluorinated α-Al₂O₃(0001), with 10.2 F per nm²", "note": "[Al with 1 CH₃] → [vacancy] + AlF₂(CH₃). It starts from a rebuilt surface, 0.97 eV below the prepared one in r²SCAN+rVV10, in which the Al atom has moved 5.5 Å and has 3 F and 3 O as neighbours. With 1 CH₃, 1 of the surface's own F has gone to a new site, and that state's energy includes this, on which the methods can differ much. By a learned potential, the surface with 1 CH₃ on its Al atom and 1 F fewer is metastable by about 0.3 eV. Its own record lists a doubt.", "r²SCAN+rVV10": 3.97, "HSE06-D3(BJ)": 3.96, "rev-vdW-DF2": 3.56, "RPBE": 2.71, "ωB97M-V": 3.83}, {"member": "fluorinated α-Al₂O₃(0001), with 15.3 F per nm²", "note": "[Al with 1 CH₃] → [vacancy] + AlF₂(CH₃). Its own record lists a doubt.", "r²SCAN+rVV10": 3.6, "HSE06-D3(BJ)": 3.44, "rev-vdW-DF2": 2.81, "RPBE": 1.05, "ωB97M-V": 3.45}], "agreement": {"margin": 0.03, "all methods but RPBE": {"on_each_member's_sign": {"agree": 3, "disagree": 0}, "on_each_pair's_order": {"agree": 2, "disagree": 1}}, "all methods": {"on_each_member's_sign": {"agree": 3, "disagree": 0}, "on_each_pair's_order": {"agree": 2, "disagree": 1}}, "HSE06-D3(BJ) against r²SCAN+rVV10": {"on_each_member's_sign": {"agree": 3, "disagree": 0}, "on_each_pair's_order": {"agree": 3, "disagree": 0}, "mean_difference": -0.1, "mean_absolute_difference_as_percent_of_the_mean_size": 2.8, "mean_absolute_difference_in_changes_between_members_as_percent_of_their_mean_size": 21.4}, "rev-vdW-DF2 against r²SCAN+rVV10": {"on_each_member's_sign": {"agree": 3, "disagree": 0}, "on_each_pair's_order": {"agree": 2, "disagree": 1}, "mean_difference": -0.53, "mean_absolute_difference_as_percent_of_the_mean_size": 14.7, "mean_absolute_difference_in_changes_between_members_as_percent_of_their_mean_size": 57.1}, "ωB97M-V against r²SCAN+rVV10": {"on_each_member's_sign": {"agree": 3, "disagree": 0}, "on_each_pair's_order": {"agree": 3, "disagree": 0}, "mean_difference": -0.113, "mean_absolute_difference_as_percent_of_the_mean_size": 3.1, "mean_absolute_difference_in_changes_between_members_as_percent_of_their_mean_size": 14.3}, "RPBE against r²SCAN+rVV10": {"on_each_member's_sign": {"agree": 3, "disagree": 0}, "on_each_pair's_order": {"agree": 2, "disagree": 1}, "mean_difference": -1.69, "mean_absolute_difference_as_percent_of_the_mean_size": 46.8, "mean_absolute_difference_in_changes_between_members_as_percent_of_their_mean_size": 184.3}}}, {"quantity": "the energy of the whole removal from this site, in eV", "methods_and_checks": ["A model of a step in thermal atomic layer etching. Materials and reagents are varied systematically, so this pair needn't be a known or workable etch. Each value is the energy of its equation's right side less the left, so a large positive one is a very unfavourable step. What isn't in square brackets is a gas. Each gas is the one written molecule, though some would condense or form dimers, as those of Al and Ga do strongly. Plane-wave PAW DFT, with no zero-point terms. Learned potentials proposed the structures, r²SCAN+rVV10 converged them, and any other method is a single point on those. RPBE has no dispersion term, so can put a state that dispersion binds, as it does a large adsorbed molecule, far too high. This sort missed our check against the temperatures at which chlorosilanes and TiCl₄ begin to etch fluoride powders, which tests only an order. Over 17 cases, the energy of an atom's whole removal from one flat face in r²SCAN+rVV10 put 28 of 38 like pairs (74%) in the measured order, where the mark was 75% and chance gives 50%. Those cases rest on seven slabs, and no other ligand or sort of surface was tested. With two or more ligands on the atom, one search alone can miss a far lower form. "], "members": [{"member": "amorphous Al₂O₃ with 7.2 F per nm²", "note": "[surface] + CH₄ → [vacancy] + AlF₂(CH₃) + HF. The whole face can rebuild to a lower form. Its own record lists a doubt.", "r²SCAN+rVV10": 5.09, "HSE06-D3(BJ)": 4.84, "rev-vdW-DF2": 4.43, "RPBE": 3.38, "ωB97M-V": 4.85}, {"member": "fluorinated α-Al₂O₃(0001), with 10.2 F per nm²", "note": "[surface] + CH₄ → [vacancy] + AlF₂(CH₃) + HF. It starts from a rebuilt surface, 0.97 eV below the prepared one in r²SCAN+rVV10, in which the Al atom has moved 5.5 Å and has 3 F and 3 O as neighbours. Its own record lists a doubt.", "r²SCAN+rVV10": 6.22, "HSE06-D3(BJ)": 5.92, "rev-vdW-DF2": 5.56, "RPBE": 4.49, "ωB97M-V": 5.99}, {"member": "fluorinated α-Al₂O₃(0001), with 15.3 F per nm²", "note": "[surface] + CH₄ → [vacancy] + AlF₂(CH₃) + HF. Its own record lists a doubt.", "r²SCAN+rVV10": 6.62, "HSE06-D3(BJ)": 6.23, "rev-vdW-DF2": 5.68, "RPBE": 4.08, "ωB97M-V": 6.36}], "agreement": {"margin": 0.03, "all methods but RPBE": {"on_each_member's_sign": {"agree": 3, "disagree": 0}, "on_each_pair's_order": {"agree": 3, "disagree": 0}}, "all methods": {"on_each_member's_sign": {"agree": 3, "disagree": 0}, "on_each_pair's_order": {"agree": 2, "disagree": 1}}, "HSE06-D3(BJ) against r²SCAN+rVV10": {"on_each_member's_sign": {"agree": 3, "disagree": 0}, "on_each_pair's_order": {"agree": 3, "disagree": 0}, "mean_difference": -0.313, "mean_absolute_difference_as_percent_of_the_mean_size": 5.2, "mean_absolute_difference_in_changes_between_members_as_percent_of_their_mean_size": 9.2}, "rev-vdW-DF2 against r²SCAN+rVV10": {"on_each_member's_sign": {"agree": 3, "disagree": 0}, "on_each_pair's_order": {"agree": 3, "disagree": 0}, "mean_difference": -0.753, "mean_absolute_difference_as_percent_of_the_mean_size": 12.6, "mean_absolute_difference_in_changes_between_members_as_percent_of_their_mean_size": 18.3}, "ωB97M-V against r²SCAN+rVV10": {"on_each_member's_sign": {"agree": 3, "disagree": 0}, "on_each_pair's_order": {"agree": 3, "disagree": 0}, "mean_difference": -0.243, "mean_absolute_difference_as_percent_of_the_mean_size": 4.1, "mean_absolute_difference_in_changes_between_members_as_percent_of_their_mean_size": 2.0}, "RPBE against r²SCAN+rVV10": {"on_each_member's_sign": {"agree": 3, "disagree": 0}, "on_each_pair's_order": {"agree": 2, "disagree": 1}, "mean_difference": -1.99, "mean_absolute_difference_as_percent_of_the_mean_size": 33.4, "mean_absolute_difference_in_changes_between_members_as_percent_of_their_mean_size": 54.2}}}, {"quantity": "the energy to take up the last ligand from another reagent, in eV", "methods_and_checks": ["A model of a step in thermal atomic layer etching. Materials and reagents are varied systematically, so this pair needn't be a known or workable etch. Each value is the energy of its equation's right side less the left, so a large positive one is a very unfavourable step. What isn't in square brackets is a gas. Each gas is the one written molecule, though some would condense or form dimers, as those of Al and Ga do strongly. Plane-wave PAW DFT, with no zero-point terms. Learned potentials proposed the structures, r²SCAN+rVV10 converged them, and any other method is a single point on those. RPBE has no dispersion term, so can put a state that dispersion binds, as it does a large adsorbed molecule, far too high. This sort missed our check against the temperatures at which chlorosilanes and TiCl₄ begin to etch fluoride powders, which tests only an order. Over 17 cases, the energy of an atom's whole removal from one flat face in r²SCAN+rVV10 put 28 of 38 like pairs (74%) in the measured order, where the mark was 75% and chance gives 50%. Those cases rest on seven slabs, and no other ligand or sort of surface was tested. With two or more ligands on the atom, one search alone can miss a far lower form. "], "members": [{"member": "amorphous Al₂O₃ with 7.2 F per nm²", "note": "[surface] + Al(CH₃)₃ → [Al with 1 CH₃] + AlF(CH₃)₂. With 1 CH₃, the Al atom has moved 2.9 Å from its site. The whole face can rebuild to a lower form. Its own record lists a doubt.", "r²SCAN+rVV10": -0.35, "HSE06-D3(BJ)": -0.33, "rev-vdW-DF2": -0.55, "RPBE": -0.69, "ωB97M-V": -0.49}, {"member": "fluorinated α-Al₂O₃(0001), with 10.2 F per nm²", "note": "[surface] + Al(CH₃)₃ → [Al with 1 CH₃] + AlF(CH₃)₂. It starts from a rebuilt surface, 0.97 eV below the prepared one in r²SCAN+rVV10, in which the Al atom has moved 5.5 Å and has 3 F and 3 O as neighbours. With 1 CH₃, 1 of the surface's own F has gone to a new site, and that state's energy includes this, on which the methods can differ much. By a learned potential, the surface with 1 CH₃ on its Al atom and 1 F fewer is metastable by about 0.3 eV. Its own record lists a doubt.", "r²SCAN+rVV10": 0.08, "HSE06-D3(BJ)": -0.08, "rev-vdW-DF2": -0.1, "RPBE": -0.28, "ωB97M-V": 0.04}, {"member": "fluorinated α-Al₂O₃(0001), with 15.3 F per nm²", "note": "[surface] + Al(CH₃)₃ → [Al with 1 CH₃] + AlF(CH₃)₂. Its own record lists a doubt.", "r²SCAN+rVV10": 0.85, "HSE06-D3(BJ)": 0.75, "rev-vdW-DF2": 0.76, "RPBE": 0.97, "ωB97M-V": 0.79}], "agreement": {"margin": 0.03, "all methods but RPBE": {"on_each_member's_sign": {"agree": 2, "disagree": 1}, "on_each_pair's_order": {"agree": 3, "disagree": 0}}, "all methods": {"on_each_member's_sign": {"agree": 2, "disagree": 1}, "on_each_pair's_order": {"agree": 3, "disagree": 0}}, "HSE06-D3(BJ) against r²SCAN+rVV10": {"on_each_member's_sign": {"agree": 2, "disagree": 1}, "on_each_pair's_order": {"agree": 3, "disagree": 0}, "mean_difference": -0.08, "mean_absolute_difference_as_percent_of_the_mean_size": 21.9, "mean_absolute_difference_in_changes_between_members_as_percent_of_their_mean_size": 15.0}, "rev-vdW-DF2 against r²SCAN+rVV10": {"on_each_member's_sign": {"agree": 2, "disagree": 1}, "on_each_pair's_order": {"agree": 3, "disagree": 0}, "mean_difference": -0.157, "mean_absolute_difference_as_percent_of_the_mean_size": 36.7, "mean_absolute_difference_in_changes_between_members_as_percent_of_their_mean_size": 9.2}, "ωB97M-V against r²SCAN+rVV10": {"on_each_member's_sign": {"agree": 3, "disagree": 0}, "on_each_pair's_order": {"agree": 3, "disagree": 0}, "mean_difference": -0.08, "mean_absolute_difference_as_percent_of_the_mean_size": 18.7, "mean_absolute_difference_in_changes_between_members_as_percent_of_their_mean_size": 8.3}, "RPBE against r²SCAN+rVV10": {"on_each_member's_sign": {"agree": 2, "disagree": 1}, "on_each_pair's_order": {"agree": 3, "disagree": 0}, "mean_difference": -0.193, "mean_absolute_difference_as_percent_of_the_mean_size": 64.1, "mean_absolute_difference_in_changes_between_members_as_percent_of_their_mean_size": 40.0}}}, {"quantity": "the energy of the whole removal from this site by that reagent, in eV", "methods_and_checks": ["A model of a step in thermal atomic layer etching. Materials and reagents are varied systematically, so this pair needn't be a known or workable etch. Each value is the energy of its equation's right side less the left, so a large positive one is a very unfavourable step. What isn't in square brackets is a gas. Each gas is the one written molecule, though some would condense or form dimers, as those of Al and Ga do strongly. Plane-wave PAW DFT, with no zero-point terms. Learned potentials proposed the structures, r²SCAN+rVV10 converged them, and any other method is a single point on those. RPBE has no dispersion term, so can put a state that dispersion binds, as it does a large adsorbed molecule, far too high. This sort missed our check against the temperatures at which chlorosilanes and TiCl₄ begin to etch fluoride powders, which tests only an order. Over 17 cases, the energy of an atom's whole removal from one flat face in r²SCAN+rVV10 put 28 of 38 like pairs (74%) in the measured order, where the mark was 75% and chance gives 50%. Those cases rest on seven slabs, and no other ligand or sort of surface was tested. With two or more ligands on the atom, one search alone can miss a far lower form. "], "members": [{"member": "amorphous Al₂O₃ with 7.2 F per nm²", "note": "[surface] + Al(CH₃)₃ → [vacancy] + AlF₂(CH₃) + AlF(CH₃)₂. The whole face can rebuild to a lower form. Its own record lists a doubt.", "r²SCAN+rVV10": 2.92, "HSE06-D3(BJ)": 2.8, "rev-vdW-DF2": 2.33, "RPBE": 1.32, "ωB97M-V": 2.73}, {"member": "fluorinated α-Al₂O₃(0001), with 10.2 F per nm²", "note": "[surface] + Al(CH₃)₃ → [vacancy] + AlF₂(CH₃) + AlF(CH₃)₂. It starts from a rebuilt surface, 0.97 eV below the prepared one in r²SCAN+rVV10, in which the Al atom has moved 5.5 Å and has 3 F and 3 O as neighbours. Its own record lists a doubt.", "r²SCAN+rVV10": 4.05, "HSE06-D3(BJ)": 3.88, "rev-vdW-DF2": 3.45, "RPBE": 2.43, "ωB97M-V": 3.88}, {"member": "fluorinated α-Al₂O₃(0001), with 15.3 F per nm²", "note": "[surface] + Al(CH₃)₃ → [vacancy] + AlF₂(CH₃) + AlF(CH₃)₂. Its own record lists a doubt.", "r²SCAN+rVV10": 4.45, "HSE06-D3(BJ)": 4.19, "rev-vdW-DF2": 3.57, "RPBE": 2.02, "ωB97M-V": 4.25}], "agreement": {"margin": 0.03, "all methods but RPBE": {"on_each_member's_sign": {"agree": 3, "disagree": 0}, "on_each_pair's_order": {"agree": 3, "disagree": 0}}, "all methods": {"on_each_member's_sign": {"agree": 3, "disagree": 0}, "on_each_pair's_order": {"agree": 2, "disagree": 1}}, "HSE06-D3(BJ) against r²SCAN+rVV10": {"on_each_member's_sign": {"agree": 3, "disagree": 0}, "on_each_pair's_order": {"agree": 3, "disagree": 0}, "mean_difference": -0.183, "mean_absolute_difference_as_percent_of_the_mean_size": 4.8, "mean_absolute_difference_in_changes_between_members_as_percent_of_their_mean_size": 9.2}, "rev-vdW-DF2 against r²SCAN+rVV10": {"on_each_member's_sign": {"agree": 3, "disagree": 0}, "on_each_pair's_order": {"agree": 3, "disagree": 0}, "mean_difference": -0.69, "mean_absolute_difference_as_percent_of_the_mean_size": 18.1, "mean_absolute_difference_in_changes_between_members_as_percent_of_their_mean_size": 19.0}, "ωB97M-V against r²SCAN+rVV10": {"on_each_member's_sign": {"agree": 3, "disagree": 0}, "on_each_pair's_order": {"agree": 3, "disagree": 0}, "mean_difference": -0.187, "mean_absolute_difference_as_percent_of_the_mean_size": 4.9, "mean_absolute_difference_in_changes_between_members_as_percent_of_their_mean_size": 2.0}, "RPBE against r²SCAN+rVV10": {"on_each_member's_sign": {"agree": 3, "disagree": 0}, "on_each_pair's_order": {"agree": 2, "disagree": 1}, "mean_difference": -1.88, "mean_absolute_difference_as_percent_of_the_mean_size": 49.5, "mean_absolute_difference_in_changes_between_members_as_percent_of_their_mean_size": 54.2}}}]}